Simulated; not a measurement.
{"formula": "NaCd2GaS4", "space_group": "I-42m", "property": "elastic stiffness", "method": {"name": "r²SCAN, from the stresses under strains of about 1% with the atoms relaxed, at 0 K", "program": "dft", "known_error": "In our tests of r²SCAN on semiconductors and insulators without moments, the bulk modulus was typically 6% from the measured one (167 crystals), and the shear modulus 4%, mostly too high (57)."}, "notes": ["The constants are the independent ones, in Voigt's notation, with x along a and y in the plane of a and b.", "The first three moduli are a polycrystal's, as Hill's means of Reuss's and Voigt's bounds, and they give the sound speeds and the Debye temperature. The hydrostatic bulk modulus is a single crystal's, in the limit of zero pressure. The minimum conductivity is Cahill's estimate of what vibrations alone would carry in the same solid fully disordered, at high temperature, and isn't the crystal's.", "An elastically stable crystal can still have unstable vibrations.", "The remaining notes are on the crystal's structure and ground state.", "The gap in r²SCAN is typically 20 to 30% too narrow, by our tests."], "caution": "Some of these results are doubtful; see the notes after them.", "values": {"bulk_modulus_GPa": 50.6, "shear_modulus_GPa": 15.6, "young_modulus_GPa": 42.3, "poisson_ratio": 0.36, "elastically_stable": true, "elastic_constants_GPa": {"C11": 76.2, "C12": 44.3, "C13": 45.9, "C33": 49.0, "C44": 25.9, "C66": 17.2}, "density_g_per_cm3": 3.82, "hydrostatic_bulk_modulus_GPa": 48.5, "bulk_modulus_bounds_GPa": [48.5, 52.6], "shear_modulus_bounds_GPa": [13.0, 18.2], "universal_anisotropy_index": 2.1, "bulk_over_shear_modulus": 3.25, "young_moduli_along_x_y_z_GPa": [33.2, 33.2, 14.0], "linear_compressibilities_along_x_y_z_per_TPa": [1.83, 1.83, 17.0], "longitudinal_sound_speed_km_per_s": 4.32, "transverse_sound_speed_km_per_s": 2.02, "mean_sound_speed_km_per_s": 2.27, "debye_temperature_K": 234, "minimum_lattice_thermal_conductivity_W_per_m_K": 0.56}, "structure": {"cell": {"a": 6.087, "c": 10.449}, "sites": [["Na", "2a", 0, 0, 0], ["Cd", "4d", 0, 0.5, 0.25], ["Ga", "2b", 0, 0, 0.5], ["S", "8i", 0.2201, 0.2201, 0.3792]], "relaxed_in": "r²SCAN", "starting_structure": "a calculated one from the Alexandria database"}, "ground_state": {"method": "r²SCAN", "program": "dft", "energy_above_hull_meV_per_atom": 10, "magnetic_order": "none"}, "notes_on_the_results": {"notes": ["The crystal is so anisotropic that its polycrystal's shear modulus, and what follows from that, is only a rough guide."]}, "run_times": {"this_property": ["r²SCAN relaxation in a fixed cell for the elastic constants, 2 runs (8 atoms, 5×5×5 k-mesh): 13 s (5 steps) and 14 s (4 steps) on 16 vCPUs (Intel Xeon).", "r²SCAN relaxation in a fixed cell for the elastic constants, 3 runs (8 atoms, 5×5×5 k-mesh): from 5 s (1 step) to 15 s (5 steps) on 4 vCPUs (AMD EPYC), summing to 35 s.", "Together these used 9.5 vCPU-minutes."]}}